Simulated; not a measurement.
{"formula": "Zr4GaC2", "space_group": "Cmcm", "property": "shifts of the vibrations at Γ with pressure", "method": {"name": "harmonic modes at Γ, from force constants by perturbation theory in r²SCAN, in cells with 2% less and more volume, with the shape and atoms relaxed", "program": "The DFT code, with our own scripts for the modes and their slopes", "known_error": "In our only test on a metal, Sb, the slope was nearly twice the measured one, while in 14 insulators without moments, half of 62 measured slopes, all under 10 cm⁻¹ per GPa, were met within 0.4."}, "notes": ["A Grüneisen parameter is −d ln ν/d ln V, and a slope is that times the frequency over the bulk modulus, both at zero pressure and 0 K.", "In our tests, two codes' Grüneisen parameters differed by up to 0.15 for lines above 170 cm⁻¹, and mostly by up to 0.4 for those from 90 to 150, and none under 90 was compared. For a line near 90 cm⁻¹ that pressure softens fast, they were −5.9 and −4.4.", "In our tests on 20 non-magnetic metals in r²SCAN, 1.5 times the k-points along each axis changed the highest line's Grüneisen parameter by 3% or less in 18, and by 10 and 14% in the other two.", "The k-points can move a metal's low modes far: in our tests a denser mesh raised one by half in one metal, and made a large imaginary one real in another."], "caution": "Some of these results are doubtful; see the notes after them.", "values": {"highest_mode_slope_cm-1_per_GPa": 4.1, "highest_mode_gruneisen_parameter": 1.17, "least_gruneisen_parameter_of_modes_from_50_cm-1": 0.77, "modes": [{"frequency_cm-1": 77, "symmetry": "B1u", "allowed_in": "infrared", "gruneisen_parameter": 1.1, "slope_cm-1_per_GPa": 0.6, "kinetic_energy_and_motion": "Zr 77%, Ga 19%"}, {"frequency_cm-1": 102, "symmetry": "Au", "allowed_in": "neither Raman nor infrared", "gruneisen_parameter": 0.8, "slope_cm-1_per_GPa": 0.5, "kinetic_energy_and_motion": "Zr 94%"}, {"frequency_cm-1": 114, "symmetry": "B1g", "allowed_in": "Raman", "gruneisen_parameter": 0.8, "slope_cm-1_per_GPa": 0.6, "kinetic_energy_and_motion": "Zr 60%, Ga 39%"}, {"frequency_cm-1": 115, "symmetry": "Ag", "allowed_in": "Raman", "gruneisen_parameter": 1.2, "slope_cm-1_per_GPa": 0.9, "kinetic_energy_and_motion": "Zr 62%, Ga 37%"}, {"frequency_cm-1": 129, "symmetry": "B2u", "allowed_in": "infrared", "gruneisen_parameter": 1.9, "slope_cm-1_per_GPa": 1.6, "kinetic_energy_and_motion": "Zr 93%"}, {"frequency_cm-1": 133, "symmetry": "B3g", "allowed_in": "Raman", "gruneisen_parameter": 1.1, "slope_cm-1_per_GPa": 0.9, "kinetic_energy_and_motion": "Ga 72%, Zr 27%"}, {"frequency_cm-1": 144, "symmetry": "B2u", "allowed_in": "infrared", "gruneisen_parameter": 1.5, "slope_cm-1_per_GPa": 1.4, "kinetic_energy_and_motion": "Zr 95%"}, {"frequency_cm-1": 151, "symmetry": "B3u", "allowed_in": "infrared", "gruneisen_parameter": 1.8, "slope_cm-1_per_GPa": 1.7, "kinetic_energy_and_motion": "Zr 85%"}, {"frequency_cm-1": 155, "symmetry": "B1u", "allowed_in": "infrared", "gruneisen_parameter": 1.9, "slope_cm-1_per_GPa": 1.8, "kinetic_energy_and_motion": "Zr 84%, Ga 15%"}, {"frequency_cm-1": 158, "symmetry": "B3g", "allowed_in": "Raman", "gruneisen_parameter": 2.5, "slope_cm-1_per_GPa": 2.5, "kinetic_energy_and_motion": "Zr 88%"}, {"frequency_cm-1": 160, "symmetry": "Au", "allowed_in": "neither Raman nor infrared", "gruneisen_parameter": 2.1, "slope_cm-1_per_GPa": 2.1, "kinetic_energy_and_motion": "Zr 100%"}, {"frequency_cm-1": 176, "symmetry": "B2u", "allowed_in": "infrared", "gruneisen_parameter": 1.38, "slope_cm-1_per_GPa": 1.5, "kinetic_energy_and_motion": "Zr 64%, Ga 35%"}, {"frequency_cm-1": 177, "symmetry": "B1u", "allowed_in": "infrared", "gruneisen_parameter": 1.35, "slope_cm-1_per_GPa": 1.5, "kinetic_energy_and_motion": "Zr 74%, Ga 25%"}, {"frequency_cm-1": 178, "symmetry": "B3u", "allowed_in": "infrared", "gruneisen_parameter": 1.37, "slope_cm-1_per_GPa": 1.5, "kinetic_energy_and_motion": "Zr 87%"}, {"frequency_cm-1": 195, "symmetry": "B2g", "allowed_in": "Raman", "gruneisen_parameter": 0.77, "slope_cm-1_per_GPa": 0.9, "kinetic_energy_and_motion": "Zr 98%"}, {"frequency_cm-1": 199, "symmetry": "Ag", "allowed_in": "Raman", "gruneisen_parameter": 1.37, "slope_cm-1_per_GPa": 1.7, "kinetic_energy_and_motion": "Zr 64%, Ga 35%"}, {"frequency_cm-1": 200, "symmetry": "B3g", "allowed_in": "Raman", "gruneisen_parameter": 1.12, "slope_cm-1_per_GPa": 1.4, "kinetic_energy_and_motion": "Zr 88%"}, {"frequency_cm-1": 202, "symmetry": "B1u", "allowed_in": "infrared", "gruneisen_parameter": 1.85, "slope_cm-1_per_GPa": 2.4, "kinetic_energy_and_motion": "Zr 78%, Ga 22%"}, {"frequency_cm-1": 210, "symmetry": "B1g", "allowed_in": "Raman", "gruneisen_parameter": 1.07, "slope_cm-1_per_GPa": 1.4, "kinetic_energy_and_motion": "Zr 87%"}, {"frequency_cm-1": 211, "symmetry": "B3u", "allowed_in": "infrared", "gruneisen_parameter": 1.7, "slope_cm-1_per_GPa": 2.3, "kinetic_energy_and_motion": "Ga 58%, Zr 41%"}, {"frequency_cm-1": 217, "symmetry": "B1g", "allowed_in": "Raman", "gruneisen_parameter": 1.56, "slope_cm-1_per_GPa": 2.1, "kinetic_energy_and_motion": "Zr 51%, Ga 48%"}, {"frequency_cm-1": 219, "symmetry": "Ag", "allowed_in": "Raman", "gruneisen_parameter": 1.47, "slope_cm-1_per_GPa": 2.0, "kinetic_energy_and_motion": "Zr 84%"}, {"frequency_cm-1": 241, "symmetry": "B2u", "allowed_in": "infrared", "gruneisen_parameter": 1.92, "slope_cm-1_per_GPa": 2.9, "kinetic_energy_and_motion": "Zr 59%, Ga 40%"}, {"frequency_cm-1": 250, "symmetry": "B2u", "allowed_in": "infrared", "gruneisen_parameter": 1.42, "slope_cm-1_per_GPa": 2.2, "kinetic_energy_and_motion": "Zr 99%"}, {"frequency_cm-1": 253, "symmetry": "B1u", "allowed_in": "infrared", "gruneisen_parameter": 1.56, "slope_cm-1_per_GPa": 2.5, "kinetic_energy_and_motion": "Zr 95%"}, {"frequency_cm-1": 267, "symmetry": "B3g", "allowed_in": "Raman", "gruneisen_parameter": 1.03, "slope_cm-1_per_GPa": 1.7, "kinetic_energy_and_motion": "Zr 90%"}, {"frequency_cm-1": 283, "symmetry": "Ag", "allowed_in": "Raman", "gruneisen_parameter": 1.24, "slope_cm-1_per_GPa": 2.2, "kinetic_energy_and_motion": "Zr 87%"}, {"frequency_cm-1": 462, "symmetry": "B1u", "allowed_in": "infrared", "gruneisen_parameter": 1.3, "slope_cm-1_per_GPa": 3.8, "kinetic_energy_and_motion": "C 93%; stretches Zr–C"}, {"frequency_cm-1": 467, "symmetry": "B2u", "allowed_in": "infrared", "gruneisen_parameter": 1.22, "slope_cm-1_per_GPa": 3.6, "kinetic_energy_and_motion": "C 93%; stretches Zr–C"}, {"frequency_cm-1": 483, "symmetry": "B3g", "allowed_in": "Raman", "gruneisen_parameter": 1.7, "slope_cm-1_per_GPa": 5.2, "kinetic_energy_and_motion": "C 97%; stretches Zr–C"}, {"frequency_cm-1": 491, "symmetry": "B2g", "allowed_in": "Raman", "gruneisen_parameter": 1.31, "slope_cm-1_per_GPa": 4.0, "kinetic_energy_and_motion": "C 98%; stretches Zr–C"}, {"frequency_cm-1": 493, "symmetry": "B1g", "allowed_in": "Raman", "gruneisen_parameter": 1.26, "slope_cm-1_per_GPa": 3.9, "kinetic_energy_and_motion": "C 98%; stretches Zr–C"}, {"frequency_cm-1": 496, "symmetry": "Au", "allowed_in": "neither Raman nor infrared", "gruneisen_parameter": 1.26, "slope_cm-1_per_GPa": 3.9, "kinetic_energy_and_motion": "C 94%; stretches Zr–C"}, {"frequency_cm-1": 496, "symmetry": "B3u", "allowed_in": "infrared", "gruneisen_parameter": 1.21, "slope_cm-1_per_GPa": 3.8, "kinetic_energy_and_motion": "C 93%; stretches Zr–C"}, {"frequency_cm-1": 510, "symmetry": "B1u", "allowed_in": "infrared", "gruneisen_parameter": 1.59, "slope_cm-1_per_GPa": 5.1, "kinetic_energy_and_motion": "C 94%; stretches Zr–C"}, {"frequency_cm-1": 518, "symmetry": "Ag", "allowed_in": "Raman", "gruneisen_parameter": 1.55, "slope_cm-1_per_GPa": 5.0, "kinetic_energy_and_motion": "C 99%; stretches Zr–C"}, {"frequency_cm-1": 528, "symmetry": "B2u", "allowed_in": "infrared", "gruneisen_parameter": 1.48, "slope_cm-1_per_GPa": 4.9, "kinetic_energy_and_motion": "C 96%; stretches Zr–C"}, {"frequency_cm-1": 546, "symmetry": "B3g", "allowed_in": "Raman", "gruneisen_parameter": 1.19, "slope_cm-1_per_GPa": 4.1, "kinetic_energy_and_motion": "C 97%; stretches Zr–C"}, {"frequency_cm-1": 558, "symmetry": "Ag", "allowed_in": "Raman", "gruneisen_parameter": 1.17, "slope_cm-1_per_GPa": 4.1, "kinetic_energy_and_motion": "C 98%; stretches Zr–C"}], "bulk_modulus_GPa": 159, "percent_change_of_axes_for_1_percent_of_volume": {"a": 0.3, "b": 0.32, "c": 0.37}}, "structure": {"cell": {"a": 3.424, "b": 11.355, "c": 11.876}, "sites": [["Zr", "4a", 0, 0, 0], ["Zr", "4c", 0, 0.4239, 0.25], ["Zr", "8f", 0, 0.2621, 0.6068], ["Ga", "4c", 0, 0.1102, 0.25], ["C", "8f", 0, 0.3637, 0.0601]], "relaxed_in": "r²SCAN", "starting_structure": "a calculated one from the Alexandria database"}, "ground_state": {"method": "r²SCAN", "program": "dft", "energy_above_hull_meV_per_atom": 30, "magnetic_order": "none"}, "notes_on_the_results": {"notes": ["If it's really a metal, free electrons largely hide the infrared lines.", "A separate calculation of its harmonic spectrum, by frozen waves, found no imaginary mode at its own wavevectors."]}, "run_times": {"this_property": ["r²SCAN relaxation in a fixed cell, 6 runs (14 atoms, 450 k-points): from 25 s (1 step) to 47 s (3 steps) on 16 vCPUs (Intel Xeon), summing to 3.5 min.", "r²SCAN DFPT Γ-point phonons with their ground state, 3 runs (14 atoms, 450 k-points): 35 to 60 min each on 16 vCPUs (Intel Xeon), summing to 2.4 h.", "Together these used 39 vCPU-hours."]}}